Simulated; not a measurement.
{"formula": "AgFe2GaTe4", "space_group": "I-42m", "property": "refractive index and optical absorption", "method": {"name": "r²SCAN+rVV10 by independent particles, moved to HSE06's gap, without excitons, local fields, phonons or spin–orbit coupling", "program": "dft", "known_error": "We have no test on magnets, and in our tests on 54 other crystals with direct gaps over 1.2 eV, it missed the refractive index measured below the gap by 3% on average."}, "notes": ["Spin–orbit coupling, which is left out, may change the gap and this spectrum.", "HSE06 can open a false gap in a magnetic chalcogenide, pnictide or intermetallic compound of V, Cr, Fe, Co or Ni that is really a metal, or make a real gap far too wide: in one of our tests three times the measured one.", "The onsets share the error of HSE06's gap. In our tests on 44 magnetic insulators of 3d metals, HSE06 missed the measured gap, mostly an edge of absorption, by 0.7 eV on average, and was usually too wide.", "The remaining notes are on the crystal's structure and ground state.", "r²SCAN's large moments can open a gap in a chalcogenide or pnictide of Fe, Co or Ni that is really a metal, as FeSe is, though a real gap may also be over twice as wide.", "r²SCAN+rVV10 can choose the wrong magnetic order, or give one to a crystal that really has none."], "caution": "Some of these results are doubtful; see the notes after them.", "structure": {"cell": {"a": 6.135, "c": 12.218}, "sites": [["Ag", "2a", 0, 0, 0], ["Fe", "4d", 0, 0.5, 0.25], ["Ga", "2b", 0, 0, 0.5], ["Te", "8i", 0.2411, 0.2411, 0.3698]], "relaxed_in": "r²SCAN+rVV10", "starting_structure": "a calculated one from the Materials Project"}, "values": {"refractive_index_at_long_wavelengths": 2.85, "electronic_permittivity": 8.11, "refractive_index_at_589_nm": 3.39, "refractive_index_at_589_nm_by_polarisation": {"across c": 3.37, "along c": 3.43}, "birefringence_at_long_wavelengths": 0.016, "birefringence_at_589_nm": 0.059, "abbe_number": null, "onset_of_direct_absorption_at_1_per_μm_eV": 2.09, "onset_above_band_gap_eV": 0.16, "onset_of_direct_absorption_at_10_per_μm_eV": 2.44, "direct_absorption_at_589_nm_per_μm": 1.3, "efficiency_of_an_ideal_solar_cell_0.5_μm_thick_by_direct_absorption_percent": 18.5}, "ground_state": {"method": "r²SCAN+rVV10", "program": "dft", "energy_above_hull_meV_per_atom": 83, "magnetic_order": "antiferromagnetic"}, "notes_on_the_results": {"notes": ["Every transition is moved up by 1.54 eV, which makes the least direct gap 2.07 eV, as in HSE06. The band gap in HSE06 is 1.93 eV, and without phonons nothing is absorbed between the two.", "The transition across r²SCAN+rVV10's least direct gap, at Γ, is weak: its Kane energy 2|p|²/m is 0.08 eV, as a mean over polarisations (0.00 across c and 0.24 along c). The first transition at that point whose mean Kane energy is 1 eV or more lies 1.79 eV higher.", "Some polarisation reaches 1 per μm at 2.07 eV, and at 2.21 eV all of them do, a spread of 0.14 eV. By axis, it is first reached at 2.21 eV across c and 2.07 eV along c.", "Up to 9 eV, the mean ε₂, smoothed, has peaks of 5.8 at 2.7 eV, 9.8 at 3.9 eV, 10 at 4.4 eV and 9.8 at 6.9 eV.", "Light of 589 nm lies above the direct gap, so the index there is the real part of a complex one, which we haven't tested and which can change fast with the wavelength. The mean index rises by 0.3828 from 656 to 486 nm, for an Abbe number of 6.2, which doesn't count, since the crystal absorbs at or near those wavelengths.", "Sunlight (AM1.5G) offers 16.3 mA/cm² above the band gap of 1.93 eV, of which a film 500 nm thick on a mirror, with no reflection at its front, absorbs 12.4 by direct transitions. With only the radiative loss of a perfect absorber with that gap, a film's efficiency would be 18.5%. That is as uncertain as the absorption near the edge.", "The shift exceeds the gap that it corrects, so the strength of the absorption near the edge is uncertain. Where that absorption is strong, the index is uncertain too, even at long wavelengths. In a magnet one shift for all transitions is crude, and those within an ion's own shell, which colour many such crystals, are missing. If p, d or f levels of Te form a band edge, spin–orbit coupling mixes them, which can brighten a weak or forbidden transition, though not one that parity forbids, and can shrink the spread between polarisations."]}, "run_times": {"this_property": ["HSE06 single point with band energies (8 atoms, 32 k-points, bands at 6 k-points, spin-polarised): 65 s on 16 vCPUs (AMD EPYC).", "r²SCAN+rVV10 single point with independent-particle optics, 2 runs (8 atoms, 180 k-points, spin-polarised): 75 s (1 k-point for the optics, 24 empty bands) and 9.6 min (52 empty bands) on 16 vCPUs (AMD EPYC).", "Together these used 3.2 vCPU-hours."]}}